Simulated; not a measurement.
{"formula": "LaPt2GeSi", "space_group": "P4/nmm", "property": "electric field gradients and quadrupole couplings", "method": {"name": "r²SCAN", "program": "our DFT code", "known_error": "In our tests on 74 crystals, 83 quadrupole couplings of various elements lay typically 10% from the measured ones, and within 25% four times in five, though small ones can be far off."}, "notes": ["The gradients are for atoms at rest. Vzz is the tensor's principal value of largest size. A coupling is the size of eQVzz/h, for the isotope's tabulated quadrupole moment Q (Stone, IAEA, INDC(NDS)-0833, 2021). A site's number counts its element's sites in the structure's order. The gradients are calculated with harder PAW data than usual, which can change the gradients at elements other than Pt by about a tenth.", "Spin–orbit coupling is left out, which can move the gradients at and beside Pt. In our tests it moved some heavy elements' by next to nothing, and Bi's in Bi₂Se₃ by over half."], "caution": "Some of these results are doubtful; see the notes after them.", "values": {"sites": {"La": {"Vzz_1e21_V_per_m2": 5.84, "asymmetry": 0.0, "isotope": "139La", "quadrupole_coupling_size_MHz": 29.1, "highest_NQR_line_MHz": 6.24}, "Ge": {"Vzz_1e21_V_per_m2": -8.08, "asymmetry": 0.0, "isotope": "73Ge", "quadrupole_coupling_size_MHz": 38.3, "highest_NQR_line_MHz": 6.38}, "Si": {"Vzz_1e21_V_per_m2": -0.82, "asymmetry": 0.0}}}, "structure": {"origin_choice": 2, "cell": {"a": 4.361, "c": 9.918}, "sites": [["La", "2c", 0.25, 0.25, 0.2536], ["Pt", "2a", 0.75, 0.25, 0], ["Pt", "2c", 0.25, 0.25, 0.6331], ["Ge", "2b", 0.75, 0.25, 0.5], ["Si", "2c", 0.25, 0.25, 0.8765]], "relaxed_in": "r²SCAN", "starting_structure": "a calculated one from the Open Quantum Materials Database"}, "ground_state": {"method": "r²SCAN", "program": "our DFT code", "energy_above_hull_meV_per_atom": 0, "magnetic_order": "none"}, "notes_on_the_results": {"notes": ["At Pt1, a coarser mesh of k-points changes the gradient by 14%.", "At Pt2, a coarser mesh of k-points changes the gradient by 7%.", "By Löwdin's projections, Pt1's d orbitals hold 8.99 electrons, and dxy + dx²−y² − (dxz + dyz)/2 − dz² is −0.02, with z along the axis of Vzz; Pt2's d orbitals hold 8.92 electrons, and dxy + dx²−y² − (dxz + dyz)/2 − dz² is −0.03, with z along the axis of Vzz. These counts move charge from anions to cations, so they compare only between sites with like neighbours, and to about 0.03 electron. A positive imbalance makes Vzz more positive, but uneven p orbitals, which aren't counted, often outweigh it.", "The gradient at Pt1 and Pt2 is what is left of large parts that cancel. In our repeats of gradients over 0.3 × 10²¹ V/m² that passed our other checks, our DFT code's and VASP's sizes differed by over a quarter at 3 of 36 sites of Pd and 12 of 55 of Pt.", "At La, Ge and Si, a coarser mesh of k-points may change the gradient by up to a quarter, or by 0.04 × 10²¹ V/m² where it is small."]}, "run_times": {"this_property": ["Our DFT code, r²SCAN single point with electric field gradients (10 atoms, 2,028 k-points, 800 eV cutoff): 56 s on 16 vCPUs (AMD EPYC).", "Our DFT code, r²SCAN single point with electric field gradients (10 atoms, 968 k-points, 800 eV cutoff): 86 s on 4 vCPUs (AMD EPYC).", "Our DFT code, r²SCAN single point (10 atoms, 486 k-points): 28 s on 4 vCPUs (AMD EPYC).", "Together these used 23 vCPU-minutes."]}}